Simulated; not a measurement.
{"title": "SiH₃* → SiH₂* + H*, at two bonded surface atoms (In–SiH₃ and P–H) on InP(110)", "sort": "decomposition of an adsorbed fragment", "process": "epitaxy on InP from the vapour, or its doping, pretreatment or contamination", "equation": "SiH₃* → SiH₂* + H*", "surface": "InP(110): unreconstructed, and the face of cleavage rather than the usual one of growth. It is clean but for the reacting site. The site is two bonded surface atoms (In and P), of which the first bears SiH₃ and the second H. In the equation, * marks a group on the surface.", "series": [{"series": "decomposition of an adsorbed fragment, as the reaction changes (crystal: InP; face: (110); cover of the other sites: none; site: two bonded surface atoms; other atom's group: H)", "what_changes": "the reaction", "here": "SiH₃* → SiH₂* + H*, at two bonded surface atoms (In–SiH₃ and P–H)"}, {"series": "decomposition of an adsorbed fragment, as the crystal changes (reaction: SiH₃* → SiH₂* + H*; face: (110); cover of the other sites: none; site: two bonded surface atoms; other atom's group: H)", "what_changes": "the crystal", "here": "InP, at two bonded surface atoms (In–SiH₃ and P–H)"}], "method": {"slab": "The slab has 5 atomic layers, and was built at the bulk's r²SCAN+rVV10 lattice constants. Its lowest layer is held, as is the underside's ending of H. The top's reconstruction and cover were chosen, and weren't tested against others. For this record DFT relaxed all but the 24 held atoms of the slab's 77 (In₃₀SiP₃₀H₁₆), in a periodic cell of 12.49 by 11.77 Å at 90° (1.47 nm²) that is 27.5 Å high.", "dft": "Plane-wave PAW DFT in our DFT code, with a cutoff of 510 eV (around which the plane waves fade out), a 2×2 mesh of k-points shifted from Γ by 0.5 and 0.5 of a step, Gaussian smearing of 0.02 eV and a dipole correction. Structures were converged on r²SCAN+rVV10's own forces, to 0.03 eV/Å unless a doubt says otherwise, by our optimiser, in which a learned potential only chooses the next point. Each energy is then a single point with a search for lower electronic states, magnetic ones included. The values in HSE06-D3(BJ), rev-vdW-DF2, RPBE and ωB97M-V are such single points on r²SCAN+rVV10's structures, and not those methods' own minima or saddles. RPBE has no dispersion term, so can put a state that dispersion binds, as it does a large adsorbed molecule, far too high.", "search": "Paths were searched with the potential PET-MAD (PET-MAD-S 1.6, learned from r²SCAN without spin), with D3(BJ) added. From 11 choices of reacting atoms it relaxed 100 poses with the bonds half made, tried to climb from 16 of them to saddles, and drove the bonds from 10 other starts, and found 21 paths, repeats included. The choices were of these sorts: the group's H moves to a surface P atom that is bonded to its site, and its Si atom bonds to a surface P atom that is bonded to its site; the group's H moves to a surface P atom that is bonded to its site, and its Si atom bonds to a surface In atom that is two bonds from its site; the group's H moves to a surface P atom that is three or more bonds from its site, and its Si atom bonds to a surface P atom that is bonded to its site; the group's H moves to a surface P atom that is three or more bonds from its site, and its Si atom bonds to a surface In atom that is two bonds from its site; the group's H moves to a surface In atom that is two bonds from its site, and its Si atom bonds to a surface P atom that is bonded to its site. 5 of the lowest paths were then tried in DFT. The record gives one that runs downhill from the gas if there is one, and otherwise the lowest, preferring those without side reactions. Each saddle has a negative curvature in DFT, and was followed down on both sides. A lower path, or another reaction altogether, may exist.", "zero_point_terms": "They are harmonic, from the vibrations of 14 atoms at and around the reacting bonds, with all the others held. Each is for r²SCAN+rVV10's own states, and needn't suit a method whose value is between others.", "warnings": "The optimiser's points go through the program's interface for dynamics, which can warn of a trajectory's energy whenever the search jumps to an unrelated structure. A real change of electronic state at a given structure shows against its single point, and is then listed as a doubt."}, "known_errors": ["This sort of step missed our check against measurements. Against a barrier that we estimated from the measured lifetime of SiH₃ on Si(001) and an assumed prefactor, with zero-point terms added and the lowest of our mechanisms, r²SCAN+rVV10 was 0.34 eV too low (36% of its size). On the same structures the error was 0.34 eV (37%) in HSE06-D3(BJ), 0.53 eV (56%) in rev-vdW-DF2, 0.40 eV (43%) in RPBE.", "In 94 random steps of this kind, a second search with two to four times the tries found a path more than 0.1 eV lower, or one with no barrier, in 6, where barriers averaged 1.0 eV. Six slower ones hadn't ended, and neither search can find a mechanism that wasn't among its routes.", "On our structures, mostly of non-metals, VASP's single points repeated 133 of r²SCAN+rVV10's barriers to 0.008 eV on average (1% of their mean size), and 159 reaction energies to 0.012 eV (1%). A finer k-mesh moved such values by under 0.01 eV on average (under 1%), and by 0.17 eV at most.", "Energies are electronic ones, extrapolated to no smearing, with no zero-point, thermal or entropy terms and no spin–orbit coupling. They hold for this slab and coverage, and the slab's size wasn't varied for this case."], "reacting_bonds": {"site_and_mechanism": "the group's H moves to a surface P atom that is three or more bonds from its site, and its Si atom bonds to a surface In atom that is two bonds from its site", "bonds_to_form": ["H75–P10", "Si74–In7"], "bonds_to_break": ["Si74–H75"]}, "outcome": "One saddle was found on the path.", "values": [{"quantity": "barrier", "definition": "The energy of the saddle less that of the surface before the step.", "eV": {"r²SCAN+rVV10": 1.42, "HSE06-D3(BJ)": 1.5, "rev-vdW-DF2": 1.3, "RPBE": 1.43, "ωB97M-V": 1.97}, "agreement": "The slab's 4 methods with dispersion span 0.67 eV, or 47% of r²SCAN+rVV10's value.", "zero_point_term_to_add_eV": {"r²SCAN+rVV10": -0.11}}, {"quantity": "reverse barrier", "definition": "The energy of the saddle less that of the path's end.", "eV": {"r²SCAN+rVV10": 0.8, "HSE06-D3(BJ)": 0.89, "rev-vdW-DF2": 0.73, "RPBE": 0.77, "ωB97M-V": 1.21}, "agreement": "The slab's 4 methods with dispersion span 0.48 eV, or 60% of r²SCAN+rVV10's value.", "zero_point_term_to_add_eV": {"r²SCAN+rVV10": -0.1}}, {"quantity": "reaction energy", "definition": "The energy of the path's end less that of the surface before the step. It's negative where the step releases energy. The product is the minimum in which this path ends, and may not be the lowest.", "eV": {"r²SCAN+rVV10": 0.62, "HSE06-D3(BJ)": 0.61, "rev-vdW-DF2": 0.57, "RPBE": 0.66, "ωB97M-V": 0.76}, "agreement": "The slab's 4 methods with dispersion agree on the sign, and span 0.19 eV, or 31% of r²SCAN+rVV10's value. RPBE, without dispersion, has the same sign as r²SCAN+rVV10.", "zero_point_term_to_add_eV": {"r²SCAN+rVV10": 0.0}}, {"quantity": "reaction energy to the lowest product found", "definition": "The same equation's energy, to the lowest product of a separate search over sites and conformers, which was built by rule and relaxed by DFT. No path to that product was calculated. This case's series take this value. Its route or site, before it relaxed: with the group's Si atom bridging the trough. In it In2 is bonded to H76, P10, P14 and P11; In8 is bonded to P20, P5, Si74 and P4; P11 is bonded to Si74, In23, In3 and In2; Si74 is bonded to H77, H75, P11 and In8; H76 is bonded to In2.", "eV": {"r²SCAN+rVV10": -0.05, "HSE06-D3(BJ)": -0.05, "rev-vdW-DF2": -0.03, "RPBE": 0.09, "ωB97M-V": 0.04}, "agreement": "The slab's 4 methods with dispersion disagree on the sign, and span 0.09 eV. RPBE, without dispersion, has the opposite sign to r²SCAN+rVV10."}], "rate_constants": {"about": "log₁₀ of rates in s⁻¹ over one saddle at one site, by harmonic transition-state theory. Each takes its method's energies, and r²SCAN+rVV10's quantum vibrations of the atoms that the zero-point terms cover, with those under 50 cm⁻¹ raised to that. The spread is that of the methods with dispersion. It isn't the whole error, since tunnelling, other paths, anharmonic motion and the other atoms' entropy are left out. None is given where a barrier is too low for the theory, or from a molecule that the method binds by under 3kT. They haven't been checked against measurements, and aren't rates of growth or etching.", "tables": [{"of": "From the surface before the step over the saddle.", "rates": [{"celsius": 400, "log10_per_second": {"r²SCAN+rVV10": 2.2, "HSE06-D3(BJ)": 1.6, "rev-vdW-DF2": 3.1, "RPBE": 2.2, "ωB97M-V": -1.9}, "spread_in_decades": 5.0}, {"celsius": 550, "log10_per_second": {"r²SCAN+rVV10": 4.1, "HSE06-D3(BJ)": 3.6, "rev-vdW-DF2": 4.8, "RPBE": 4.0, "ωB97M-V": 0.7}, "spread_in_decades": 4.1}, {"celsius": 700, "log10_per_second": {"r²SCAN+rVV10": 5.3, "HSE06-D3(BJ)": 4.9, "rev-vdW-DF2": 5.9, "RPBE": 5.3, "ωB97M-V": 2.5}, "spread_in_decades": 3.4}]}, {"of": "Backwards from the path's end over the saddle.", "rates": [{"celsius": 400, "log10_per_second": {"r²SCAN+rVV10": 7.6, "HSE06-D3(BJ)": 6.9, "rev-vdW-DF2": 8.2, "RPBE": 7.9, "ωB97M-V": 4.6}, "spread_in_decades": 3.6}, {"celsius": 550, "log10_per_second": {"r²SCAN+rVV10": 8.6, "HSE06-D3(BJ)": 8.1, "rev-vdW-DF2": 9.1, "RPBE": 8.8, "ωB97M-V": 6.1}, "spread_in_decades": 3.0}, {"celsius": 700, "log10_per_second": {"r²SCAN+rVV10": 9.3, "HSE06-D3(BJ)": 8.8, "rev-vdW-DF2": 9.7, "RPBE": 9.5, "ωB97M-V": 7.2}, "spread_in_decades": 2.5}]}]}, "states": {"about": "All of these are r²SCAN+rVV10's, unless a key names another method. An atom's number is its place in the cell, and a bonded neighbour is any atom within about 1.3 times the sum of the covalent radii, which at a saddle can be a mere contact. Energies count from the surface before the step, with any arriving gas far away. An imaginary wavenumber is from DFT's curvature along a direction that the optimiser's model gave, so its size is a lower limit. Stiff vibrations are the harmonic ones above 1300 cm⁻¹, of the atoms around the reacting bonds alone. A slab's gap and edges are those of the whole thin slab at its k-points, surface states and underside included, so they aren't the material's own. Those points omit Γ, so they can overstate even the slab's gap, and serve only to compare states. The dipole is the whole cell's, and is positive where its positive end is on top.", "in_order": [{"state": "the surface before the step", "is": "a minimum", "energy_eV": 0.0, "lengths_Å": {"H75–P10": 3.56, "Si74–In7": 5.09, "Si74–H75": 1.49}, "stiff_vibrations_per_cm": [2183, 2191, 2218, 2391], "bonded_neighbours_Å": {"In7": "P6 2.47, P19 2.49, P4 2.53", "P10": "In1 2.50, In2 2.51, In22 2.57", "Si74": "H77 1.48, H75 1.49, H76 1.49, In8 2.58", "H75": "Si74 1.49"}, "bader_charges_e": {"In7": 0.89, "P10": -0.82, "Si74": 1.96, "H75": -0.69}, "gap_eV": {"r²SCAN+rVV10": 2.01, "HSE06-D3(BJ)": 2.44}, "band_edges_from_the_vacuum_eV": {"r²SCAN+rVV10": {"highest_filled": -5.62, "lowest_empty": -3.6}, "HSE06-D3(BJ)": {"highest_filled": -5.85, "lowest_empty": -3.41}}, "dipole_e_Å": -0.03}, {"state": "the path's start", "is": "a minimum", "energy_eV": 0.0, "lengths_Å": {"H75–P10": 3.51, "Si74–In7": 5.08, "Si74–H75": 1.49}}, {"state": "the saddle", "is": "a saddle", "energy_eV": 1.42, "lengths_Å": {"H75–P10": 1.7, "Si74–In7": 3.12, "Si74–H75": 1.85}, "angles_deg": {"Si74–H75–P10": 154, "H75–Si74–In7": 78}, "imaginary_wavenumber_per_cm": 798, "stiff_vibrations_per_cm": [2084, 2134, 2400], "bonded_neighbours_Å": {"In7": "P19 2.54, P4 2.56, P6 2.58, Si74 3.12", "P10": "H75 1.70, In1 2.53, In2 2.55, In22 2.59", "Si74": "H77 1.50, H76 1.51, H75 1.85, In8 2.63, In7 3.12", "H75": "P10 1.70, Si74 1.85"}, "bader_charges_e": {"In7": 0.86, "P10": -0.71, "Si74": 1.21, "H75": -0.12}, "gap_eV": {"r²SCAN+rVV10": 1.65, "HSE06-D3(BJ)": 1.99}, "dipole_e_Å": -0.02}, {"state": "the path's end", "is": "a minimum", "energy_eV": 0.62, "lengths_Å": {"H75–P10": 1.41, "Si74–In7": 2.67, "Si74–H75": 2.93}, "stiff_vibrations_per_cm": [2115, 2145, 2389, 2405], "bonded_neighbours_Å": {"In7": "P19 2.60, P6 2.61, P4 2.61, Si74 2.67", "P10": "H75 1.41, In1 2.55, In2 2.55, In22 2.63", "Si74": "H76 1.50, H77 1.50, In8 2.67, In7 2.67", "H75": "P10 1.41"}, "bader_charges_e": {"In7": 0.77, "P10": -0.18, "Si74": 1.14, "H75": -0.47}, "gap_eV": {"r²SCAN+rVV10": 1.91, "HSE06-D3(BJ)": 2.35}, "dipole_e_Å": 0.02}]}, "structures": {"about": "Positions in Å of the reacting groups and the atoms that hold them, with the vacuum along +z. The slab is periodic in its plane, so two bonded atoms may be printed a cell apart. The minima and saddles are r²SCAN+rVV10's.", "the path's start": "In1 0.01 11.25 15.31; In2 4.18 11.26 15.33; P4 2.13 4.43 15.58; P6 -2.11 4.11 16.00; In7 -0.17 5.46 15.29; In8 4.35 5.88 15.92; P10 2.09 10.03 15.97; P19 0.00 7.31 13.63; In22 2.14 8.74 13.75; Si74 3.73 7.13 18.09; H75 2.25 7.28 18.16; H76 4.14 6.30 19.26; H77 4.35 8.47 18.24", "the saddle": "In1 -0.14 11.22 15.29; In2 4.24 11.19 15.32; P4 2.16 4.28 15.48; P6 -1.96 4.31 16.07; In7 0.10 5.80 15.64; In8 4.19 5.90 15.93; P10 2.03 10.01 15.77; P19 0.01 7.30 13.61; In22 2.12 8.71 13.53; Si74 2.35 7.01 17.44; H75 1.82 8.47 16.44; H76 1.84 5.83 18.22; H77 2.69 7.99 18.52", "the path's end": "In1 -0.24 11.37 15.27; In2 4.41 11.37 15.27; P4 2.08 4.15 15.43; P6 -1.98 4.30 16.08; In7 0.13 5.82 15.91; In8 4.04 5.82 15.92; P10 2.08 10.36 15.55; P19 0.02 7.23 13.73; In22 2.08 8.67 13.54; Si74 2.08 6.67 17.52; H75 2.08 9.47 16.65; H76 2.08 5.66 18.62; H77 2.08 8.00 18.22"}, "run_times": ["relaxations with the learned potential PET-MAD and D3(BJ) (77 atoms): 22 s on 8 vCPUs (Intel Xeon).", "search for the step's paths with the learned potential PET-MAD and D3(BJ) (77 atoms): 1,543 s on 16 vCPUs (AMD EPYC).", "r²SCAN+rVV10 relaxation in our DFT code, with the learned potential PET-MAD choosing the steps, 4 runs (77 atoms): 53 to 189 s each on 16 vCPUs (AMD EPYC, AMD EPYC 9755, Intel Xeon).", "r²SCAN+rVV10 single point in our DFT code, with a search for lower electronic states, 7 runs (77 atoms): 87 to 224 s each on 16 vCPUs (AMD EPYC, AMD EPYC 9755, Intel Xeon 6975P-C).", "r²SCAN+rVV10 search for saddles and their ends in our DFT code, with the learned potential PET-MAD choosing the steps (77 atoms): 9,180 s on 16 vCPUs (Intel Xeon).", "rev-vdW-DF2 single point in our DFT code, with a search for lower electronic states, 2 runs (77 atoms): 80 to 147 s each on 16 vCPUs (AMD EPYC 9755, Intel Xeon).", "RPBE single point in our DFT code, with a search for lower electronic states, 2 runs (77 atoms): 87 to 242 s each on 16 vCPUs (AMD EPYC 9755).", "HSE06-D3(BJ) single point in our DFT code, with a search for lower electronic states, 2 runs (77 atoms): 20 to 23 s each on one H100.", "ωB97M-V single point in our DFT code, with a search for lower electronic states, 2 runs (77 atoms): 63 to 65 s each on one H100.", "rev-vdW-DF2 single points on 2 structures in our DFT code, with a search for lower electronic states (77 atoms): 166 s on 16 vCPUs (Intel Xeon 6975P-C).", "RPBE single points on 2 structures in our DFT code, with a search for lower electronic states (77 atoms): 201 s on 16 vCPUs (AMD EPYC 9755).", "HSE06-D3(BJ) single points on 2 structures in our DFT code, with a search for lower electronic states (77 atoms): 65 s on one H100.", "ωB97M-V single points on 2 structures in our DFT code, with a search for lower electronic states (77 atoms): 119 s on one H100.", "r²SCAN+rVV10 force constants by finite differences in our DFT code, 3 runs (77 atoms): 856 to 2,206 s each on 16 vCPUs (AMD EPYC, Intel Xeon, Intel Xeon 6975P-C).", "search for the lowest product with the learned potential PET-MAD and D3(BJ) (77 atoms): 272 s on 16 vCPUs (AMD EPYC)."]}